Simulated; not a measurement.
{"material": "amorphous Si₅₃Y₂₄Zr₂₃ oxynitride with 30% N", "family": "silicate glasses and oxynitrides", "design": {"base": "Si", "second": "Zr", "second_percent": 23, "third": "Y", "third_percent": 24, "fourth": null, "fourth_percent": 0, "nitrogen": 30}, "nominal_atomic_percent": {"N": 18.61, "O": 43.43, "Si": 20.12, "Y": 9.11, "Zr": 8.73}, "method": "One cell of this glass, which learned potentials quenched from the melt and DFT then relaxed. One cell's values scatter about the glass's. Springs kept the hot anions from pairing. So fast a quench leaves more disorder than a real glass has, and the composition may really crystallise or unmix. VASP then calculated the cells in r²SCAN+rVV10 at one k-point, without spin. A cell counts as relaxed if no force is over 0.15 eV/Å. A learned potential proposes how the ions follow a strain or a field, and directions in which it slides are pinned. That can leave one cell's modulus a fifth too high. The moduli are Voigt's averages, an upper bound. Neighbours are counted within 1.32 times the cation's usual distance to its three nearest anions, and their means are over the cations. The mean bond length averages each kind of bond's median. The formation energy is from the elements' crystals and molecules, whose runs had their own cutoff and k-meshes, with no correction. The electrons' responses are plain r²SCAN's. The spectrum is of independent electrons on a finer mesh, with the empty bands raised by HSE06's shift. Tauc's line is fitted where α is 30,000 to 200,000 per cm, and no gap is given where it ends well below the cells' lowest transitions. The index is at 633 nm, from ε∞ in a finite field, with that spectrum's dispersion.", "check_against_measurements": {"summary": "Against measurements on dense films and bulk glasses of oxides and oxynitrides, this method's mean error, and its root-mean-square error in a change, were: density 1% low and 5% (45 cases); Young's modulus 18% low and 21% (29 cases); index 1% high and 3% (34 cases); dielectric constant κ 3% low and 37% (76 cases); Tauc gap 13% low and 23% (31 cases, and 1 with no value). Over amorphous materials of all sorts, they were 1% high and 2% for 50 bond lengths, and 1% high and 13% for 53 coordination numbers. No formation energy or thermal conductivity was compared.", "properties": {"density": {"bar": "met", "least_change_taken_as_resolved": "12%"}, "Young's modulus": {"bar": "missed, with an error in a change of 21% (23% among films), against a bar of 11% and 64% for predicting no change", "least_change_taken_as_resolved": "26%"}, "refractive index": {"bar": "missed, with an error in a change of 4.1% among films, against a bar of 3.5% and 19% for predicting no change", "least_change_taken_as_resolved": "7%"}, "dielectric constant κ": {"bar": "missed, with an error in a change of 37% (45% among films), against a bar of 15% and 90% for predicting no change", "least_change_taken_as_resolved": "45%"}, "Tauc gap": {"bar": "missed, with an error in a change of 23%, against a bar of 9% and 39% for predicting no change", "least_change_taken_as_resolved": "26%"}, "mean bond length": {"bar": "missed, with an error in a change of 2.7% among films, against a bar of 2% and 22% for predicting no change", "least_change_taken_as_resolved": "4%"}, "mean coordination number": {"bar": "missed, with an error in a change of 13% (15% among films), against a bar of 10% and 69% for predicting no change", "least_change_taken_as_resolved": "17%"}}}, "atoms_in_the_cell": {"N": 19, "O": 45, "Si": 21, "Y": 9, "Zr": 9}, "density_g_per_cm3": 4.132, "youngs_modulus_gpa": 129.542, "mean_coordination": 5.179, "mean_bond_length_angstrom": 2.016, "formation_energy_ev_per_atom": -2.732, "static_dielectric_constant": 14.703, "refractive_index": 1.993, "tauc_gap_ev": 3.831, "bulk_modulus_gpa": 100.951, "shear_modulus_gpa": 50.361, "electronic_dielectric_constant": 3.841, "hse06_gap_between_levels_at_gamma_ev": 4.082, "failures": [], "structure_from_the_learned_potential": {"cubic_cell_side_angstrom": 10.89, "positions_angstrom": {"N": [[0.62, 8.376, 3.435], [1.261, 3.254, 9.468], [2.875, 6.54, 4.97], [0.99, 5.096, 3.15], [0.701, 0.759, 4.102], [3.995, 10.885, 8.404], [1.169, 1.349, 7.679], [4.226, 1.777, 3.706], [5.143, 7.941, 5.412], [10.005, 1.401, 9.73], [8.637, 4.954, 10.044], [10.738, 4.72, 0.571], [3.87, 4.904, 3.282], [5.514, 5.926, 8.988], [7.147, 9.671, 1.131], [3.981, 3.262, 9.39], [3.198, 9.502, 3.223], [6.545, 3.769, 8.05], [2.518, 4.13, 0.961]], "O": [[6.171, 3.395, 3.235], [1.729, 9.455, 0.969], [0.761, 9.334, 9.386], [4.564, 10.665, 5.664], [8.975, 10.496, 7.917], [6.986, 7.202, 0.106], [2.169, 0.984, 1.924], [0.805, 4.555, 7.222], [4.953, 5.511, 0.741], [9.216, 8.127, 1.777], [5.563, 7.065, 3.099], [10.009, 10.012, 5.461], [6.802, 2.795, 5.514], [8.609, 8.182, 4.437], [9.362, 5.008, 7.464], [4.475, 7.865, 10.553], [0.288, 2.734, 2.141], [8.551, 2.011, 7.432], [2.53, 8.092, 7.796], [8.343, 5.378, 4.615], [8.578, 5.27, 2.103], [9.001, 8.638, 10.07], [2.717, 7.354, 1.679], [7.427, 0.974, 9.758], [5.939, 9.882, 3.558], [4.033, 10.72, 0.477], [8.521, 3.003, 1.269], [10.207, 8.105, 7.598], [0.111, 6.936, 9.736], [7.576, 7.153, 6.904], [10.746, 6.176, 5.439], [2.396, 5.533, 9.547], [10.526, 0.173, 1.778], [6.08, 1.224, 7.508], [2.503, 3.807, 5.233], [1.815, 0.695, 10.196], [5.472, 5.478, 5.198], [3.839, 2.021, 6.447], [4.761, 2.976, 1.204], [6.946, 9.879, 5.989], [10.069, 3.394, 5.381], [6.275, 1.061, 1.849], [8.317, 0.295, 3.176], [4.039, 4.599, 7.194], [1.953, 10.092, 6.03]], "Si": [[2.327, 5.077, 4.154], [5.625, 9.509, 5.164], [0.721, 1.648, 9.337], [5.011, 4.325, 8.517], [5.313, 2.203, 2.526], [8.113, 8.368, 0.594], [4.483, 6.496, 4.229], [0.652, 1.231, 2.513], [0.967, 4.208, 1.726], [6.97, 10.589, 2.518], [8.712, 0.965, 8.74], [1.99, 8.587, 2.463], [10.397, 4.781, 6.194], [4.057, 4.468, 1.62], [4.616, 0.698, 7.038], [9.044, 4.496, 0.75], [10.376, 8.348, 9.201], [7.023, 2.5, 7.065], [2.613, 4.023, 10.156], [5.5, 6.607, 10.548], [2.444, 0.009, 0.652]], "Y": [[10.53, 1.214, 6.03], [1.196, 7.954, 5.745], [8.751, 0.996, 0.707], [10.026, 6.488, 3.236], [4.804, 8.702, 1.761], [4.164, 6.862, 7.112], [2.22, 7.571, 10.332], [5.166, 1.188, 10.022], [8.275, 3.511, 3.627]], "Zr": [[4.708, 3.419, 4.913], [9.98, 9.735, 3.439], [2.816, 0.247, 4.277], [7.109, 6.845, 4.904], [7.641, 5.527, 8.413], [8.644, 9.012, 6.577], [10.72, 4.95, 9.354], [2.128, 10.213, 8.015], [2.349, 3.241, 7.394]]}}, "structure_relaxed_by_dft": {"cubic_cell_side_angstrom": 10.872, "positions_angstrom": {"N": [[0.651, 8.329, 3.374], [1.224, 3.26, 9.423], [2.849, 6.532, 4.934], [0.968, 5.039, 3.137], [0.671, 0.695, 4.094], [3.968, 0.013, 8.388], [1.141, 1.343, 7.636], [4.227, 1.793, 3.697], [5.11, 7.929, 5.369], [9.978, 1.369, 9.706], [8.633, 5.066, 10.019], [10.695, 4.68, 0.557], [3.855, 4.904, 3.259], [5.511, 5.942, 8.986], [7.235, 9.72, 1.261], [3.944, 3.275, 9.348], [3.217, 9.494, 3.18], [6.547, 3.766, 8.094], [2.498, 4.088, 0.957]], "O": [[6.169, 3.424, 3.236], [1.766, 9.442, 0.917], [0.692, 9.373, 9.298], [4.584, 10.669, 5.644], [9.101, 10.517, 7.746], [6.947, 7.263, 0.215], [2.135, 0.972, 1.93], [0.824, 4.603, 7.196], [4.924, 5.513, 0.72], [9.238, 8.07, 1.806], [5.544, 7.071, 3.065], [10.185, 9.74, 5.479], [6.764, 2.821, 5.53], [8.558, 8.173, 4.397], [9.344, 4.931, 7.453], [4.497, 7.905, 10.528], [0.227, 2.69, 2.127], [8.522, 2.011, 7.417], [2.51, 8.07, 7.793], [8.354, 5.33, 4.605], [8.547, 5.24, 2.103], [8.962, 8.753, 10.153], [2.748, 7.328, 1.64], [7.427, 0.852, 9.688], [5.967, 9.892, 3.616], [4.055, 10.762, 0.476], [8.454, 2.997, 1.193], [9.948, 7.91, 7.773], [0.115, 6.997, 9.914], [7.502, 7.09, 6.811], [10.701, 6.181, 5.433], [2.333, 5.525, 9.536], [10.468, 0.121, 1.768], [6.038, 1.252, 7.518], [2.492, 3.804, 5.223], [1.808, 0.72, 10.175], [5.448, 5.473, 5.155], [3.815, 2.024, 6.418], [4.78, 2.983, 1.186], [6.938, 9.828, 6.085], [10.075, 3.354, 5.374], [6.329, 1.086, 1.914], [8.345, 0.376, 3.37], [4.064, 4.601, 7.163], [2.022, 10.082, 5.99]], "Si": [[2.312, 5.066, 4.128], [5.637, 9.486, 5.202], [0.702, 1.65, 9.295], [5.005, 4.339, 8.515], [5.325, 2.226, 2.521], [8.112, 8.39, 0.677], [4.445, 6.513, 4.195], [0.604, 1.188, 2.513], [0.936, 4.158, 1.708], [7.031, 10.638, 2.646], [8.726, 0.915, 8.681], [2.023, 8.561, 2.415], [10.38, 4.757, 6.173], [4.037, 4.465, 1.603], [4.592, 0.708, 7.015], [8.998, 4.497, 0.721], [10.306, 8.348, 9.291], [7.001, 2.517, 7.079], [2.576, 4.005, 10.134], [5.503, 6.627, 10.546], [2.455, 0.036, 0.636]], "Y": [[10.443, 1.108, 6.028], [1.198, 7.969, 5.668], [8.725, 0.972, 0.668], [10.023, 6.422, 3.216], [4.867, 8.753, 1.746], [4.172, 6.87, 7.09], [2.255, 7.586, 10.287], [5.171, 1.214, 9.955], [8.283, 3.451, 3.607]], "Zr": [[4.699, 3.441, 4.914], [9.973, 9.647, 3.418], [2.817, 0.254, 4.236], [7.078, 6.775, 4.806], [7.64, 5.549, 8.357], [8.651, 8.896, 6.527], [10.726, 5.019, 9.335], [2.107, 10.205, 7.974], [2.338, 3.249, 7.362]]}}, "run_times": ["melt and quench on the learned potential PET-MAD-S 1.6 (with VASP's single points, to correct its pressure), 6 runs (100 to 103 atoms): 3,221 to 3,569 s each on 4 vCPUs (Intel Xeon).", "r²SCAN+rVV10 relaxation in VASP, 6 runs (100 to 103 atoms): 281 to 1,370 s each on 16 vCPUs (AMD EPYC, Intel Xeon).", "r²SCAN response to a field in VASP, 4 runs (100 to 103 atoms): 846 to 2,690 s each on 16 vCPUs (AMD EPYC, Intel Xeon).", "r²SCAN+rVV10 force constants in VASP, 4 runs (100 to 103 atoms): 518 to 1,537 s each on 16 vCPUs (AMD EPYC).", "r²SCAN+rVV10 elastic constants in VASP, 6 runs (100 to 103 atoms): 727 to 1,200 s each on 16 vCPUs (AMD EPYC, Intel Xeon).", "HSE06 levels in VASP, 4 runs (100 to 103 atoms): 209 to 339 s each on 16 vCPUs (AMD EPYC).", "r²SCAN optical spectrum in VASP, 4 runs (100 to 103 atoms): 539 to 1,161 s each on 16 vCPUs (AMD EPYC, Intel Xeon)."]}